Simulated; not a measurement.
{"formula": "SrFe4P12", "space_group": "Im-3", "property": "plasma frequency and Fermi velocity", "method": {"name": "r²SCAN", "program": "The DFT code and BoltzTraP2 26.3.1", "known_error": "In our tests on 28 metals, its plasma frequencies missed the measured ones by 13% in the median and were mostly too high, most of all in the magnets Fe and FeSn, at 1.7 and 2.6 times the measured."}, "notes": ["BoltzTraP2 interpolated the bands from 57 irreducible k-points. The sums over the Fermi surface are at 300 K, without spin–orbit coupling. The plasma frequency is Drude's, unscreened. All electrons are taken to have one mean free path λ, which isn't calculated. Correlations that make electrons heavier are left out.", "These are the figures of the magnetic order that is given, and can change much with that order.", "The remaining notes are on the crystal's structure and ground state.", "r²SCAN puts the magnetic metals Cr, Fe and Co too low in energy beside many of their compounds, so one that has been made can seem unstable, most of all where that element is among its competing phases."], "caution": "The crystal's structure or ground state is in some doubt; see the notes after the results.", "values": {"plasma_frequency_eV": 1.34, "rms_fermi_velocity_1e5_m_per_s": 1.54, "resistivity_times_mean_free_path_1e-16_ohm_m2": 56.3, "spin_polarisation_of_current_percent": 24}, "structure": {"cell": {"a": 7.821}, "sites": [["Sr", "2a", 0, 0, 0], ["Fe", "8c", 0.25, 0.25, 0.25], ["P", "24g", 0, 0.1498, 0.3544]], "relaxed_in": "r²SCAN", "starting_structure": "a guess, made by putting other elements into another crystal's structure, and relaxing or resizing it with learned potentials"}, "ground_state": {"method": "r²SCAN", "program": "dft", "energy_above_hull_meV_per_atom": 38, "magnetic_order": "ferromagnetic"}, "notes_on_the_results": {"notes": ["The mean plasma frequency is 1.05 eV for the majority spin and 0.83 eV for the minority spin, which add in squares. In these sums the two spins have 0.04 and 0.37 states per eV and atom, with root-mean-square velocities of 4.05 and 1.00 × 10⁵ m/s. With one relaxation time, the current's spin polarisation is 24%, in favour of the majority spin.", "The remaining notes are on the crystal's structure and ground state.", "DFT often gives a metal weak moments that the real one lacks, so this one's may not be real."]}, "run_times": {"this_property": ["r²SCAN single point with band energies, 3 runs (17 atoms, 8×8×8 k-mesh, spin-polarised): from 14 s (bands at 24 k-points) to 52 s (bands at 320 k-points) on 16 vCPUs (AMD EPYC), summing to 85 s.", "BoltzTraP2, band interpolation and Boltzmann transport, 2 runs (17 atoms, 11 bands): 5 s (24 irreducible k-points) and 5 s (57 irreducible k-points) on 4 vCPUs (AMD EPYC).", "Together these used 23 vCPU-minutes."]}}